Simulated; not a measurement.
{"formula": "Na2CeCl5", "space_group": "Cmcm", "property": "band gap", "method": {"name": "HSE06, without phonons or spin–orbit coupling", "program": "dft", "known_error": "We have no test on such magnets, and in our tests on 44 magnetic insulators of 3d metals HSE06 missed the measured gap by 0.7 eV on average."}, "notes": ["Coordinates of k are in the reciprocal axes of the conventional cell.", "The remaining notes are on the crystal's structure and ground state.", "r²SCAN+U can choose the wrong magnetic order, or give one to a crystal that really has none."], "caution": "The crystal's structure or ground state is in some doubt; see the notes after the results.", "values": {"band_gap_eV": 4.74, "gap_type": "direct", "valence_top_at": "Γ", "conduction_bottom_at": "Γ", "least_direct_gap_eV": 4.74, "sizes_of_the_largest_moments_within_atomic_spheres_μB": {"Ce": 0.98}}, "structure": {"cell": {"a": 5.451, "b": 13.511, "c": 13.821}, "sites": [["Na", "8f", 0, 0.1457, 0.0522], ["Ce", "4c", 0, 0.8061, 0.25], ["Cl", "4c", 0, 0.251, 0.25], ["Cl", "8f", 0, 0.0447, 0.6206], ["Cl", "8f", 0, 0.3102, 0.5818]], "relaxed_in": "r²SCAN+U (U = 1 eV on Ce)", "starting_structure": "a calculated one from the Alexandria database"}, "ground_state": {"method": "r²SCAN+U", "program": "dft", "energy_above_hull_meV_per_atom": 68, "band_gap_eV": 2.07, "magnetic_order": "ferromagnetic", "kind_of_order_is_decided_in_this_method": false}, "notes_on_the_results": {"notes": ["Both edges belong to the majority spin.", "The valence bands are as high at the zone-boundary point k = (0.5, 0.5, 0), to within 0.01 eV.", "The remaining notes are on the crystal's structure and ground state.", "Another structure of this formula, one built by analogy with a form of Na₂SmCl₅, in space group Pnma, lies 31 meV per atom below the crystal.", "The magnetic order is undecided, since the lowest states are too close to rank with confidence."]}, "run_times": {"this_property": ["HSE06 single point with band energies, with its SCF unconverged, 2 runs (16 atoms, 24 k-points, bands at 5 k-points, spin-polarised): 65 s to 2.2 min each on 32 vCPUs (Intel Xeon).", "PBEsol+U single point, 2 runs (16 atoms, 12 k-points, spin-polarised): 31 to 43 s each on 4 vCPUs (Intel Xeon).", "PBEsol+U search for the lowest filling of the orbitals (16 atoms, 12 k-points, spin-polarised, light settings): 94 s on 4 vCPUs (Intel Xeon).", "HSE06 single point with band energies (16 atoms, 24 k-points, bands at 5 k-points, spin-polarised): 3.7 min on 32 vCPUs (Intel Xeon).", "Together these used 3.9 vCPU-hours."]}}